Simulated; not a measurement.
{"formula": "BaHo2ZnO5", "space_group": "Pnma", "property": "the electronic and static permittivities, Born charges and optical vibrations at Γ", "method": {"name": "the dielectric response, starting from the crystal as relaxed in PBE", "program": "our DFT code", "run_in": "PBE", "as_run": ["Our DFT code calculated the response to a field and the vibrations at Γ by perturbation theory in PBE, for the relaxed crystal."], "by_quantity": ["birefringence: PBE, of the electrons alone, at long wavelengths; in size", "refractive index: PBE, of the electrons alone, at long wavelengths"], "in_general": "Perturbation theory gives the electronic permittivity and, except in most magnets, the Born charges. Where it can't take the ground state's functional, another stands in. Harmonic vibrations give the ions' part. Against measurements, r²SCAN's electronic permittivity was typically 5% off (HSE06's 2%), at worst 31% high or 66% low, and the top frequency 3%. Across 120 crystals, r²SCAN's static permittivity was typically 4% off below 20, and 21% above. Our DFT code gives the electrons' response and force constants. A repeat uses VASP. Our own scripts take slopes where runs give only forces or Berry phases, impose symmetry and sum rules, find the modes, and apply Gonze and Lee's formulas.", "caveats": ["Our PAW files hold the 4f electrons of Ho in the core, as those of a trivalent ion, so its 4f moments and levels are left out unless a method treats that shell by name."]}, "notes": ["Our DFT code calculated the response to a field and the vibrations at Γ by perturbation theory in PBE, for the relaxed crystal."], "structure": {"cell": {"a": 12.367, "b": 5.726, "c": 7.108}, "sites": [["Ba", "4c", 0.1014, 0.25, 0.0774], ["Ho", "4c", 0.2081, 0.25, 0.6186], ["Ho", "4c", 0.4256, 0.25, 0.8999], ["Zn", "4c", 0.3502, 0.25, 0.3084], ["O", "4c", 0.4, 0.25, 0.5752], ["O", "8d", 0.0661, 0.5012, 0.6627], ["O", "8d", 0.2244, 0.0002, 0.3582]], "relaxed_in": "PBE", "starting_structure": "a measured one from the Crystallography Open Database"}, "values": {"electronic_permittivity": 4.54, "static_permittivity": 22.7, "refractive_index": 2.13, "birefringence": 0.024, "lowest_optical_vibration_at_Γ_in_cm⁻¹": 48, "highest_vibration_at_Γ_without_the_longitudinal_shift_in_cm⁻¹": 579, "highest_vibration_at_Γ_with_the_longitudinal_shift_in_cm⁻¹": 579}, "notes_on_the_results": {"notes": ["Electronic permittivity ε∞, with the ions held: 4.58 along a, 4.55 along b and 4.48 along c, with a mean of 4.54. Well below the gap and above the vibrations, the mean gives a refractive index of 2.130, and the birefringence is 0.024.", "Born charges in e, as means over directions, with their range over an element's sites: Ba +2.81, Ho +3.69 to +3.83, Zn +2.08, O −2.51 to −2.44.", "Static permittivity, with the ions free and the cell held: 21.3 along a, 25.2 along b and 21.5 along c, with a mean of 22.7. Of the 18.1 that the ions add to the mean, 2.32 comes from the vibration at 198 cm⁻¹ (kinetic energy 84% O and 15% Zn), 2.09 from that at 254 cm⁻¹ (75% O, 14% Ho and 10% Zn) and 2.02 from that at 274 cm⁻¹ (78% O and 18% Zn). The lowest vibration that adds 0.1 or more is at 65 cm⁻¹ (69% Ba and 26% Ho), and adds 0.33. The polar vibrations' mean frequency, weighted by what each adds and taken over inverse squares, is 140 cm⁻¹.", "Optical vibrations at Γ, without the longitudinal shift, run from 48 to 579 cm⁻¹, and number 105. The lowest one's kinetic energy is 53% Ho, 21% O and 18% Ba, and the highest one's 99% O. With the field that a long polar wave brings, the polar vibrations reach 578 cm⁻¹ at most, so the highest frequency is still the 579 of one that isn't polar."]}, "run_times": {"this_calculation": ["Our DFT code, PBE DFPT Γ-point phonons, permittivity and Born charges with their ground state (36 atoms, 16 k-points, 72-point k-mesh for the field's response in a reduced basis): 11 min on 16 vCPUs (AMD EPYC)."]}}